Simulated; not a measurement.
{"material": "amorphous SiO₂/largely crystalline HfO₂ with an oxide layer of 75% Al and 25% Li", "family": "dipole layers between amorphous silica and largely crystalline hafnia", "design": {"dopant": "Al", "codopant": "Li", "share": 25}, "added_cations_1e14_per_cm2": {"Al": 5.44, "Li": 1.81}, "method": "Learned potentials made this structure. NEP89 quenched the two films, and PET-MAD relaxed them, and then, with every mass set to 25 u, melted the middle of the stack at 5000 K, held it at 3200 K for 4.5 ps, cooled it to 1400 K in 9 ps and then to 100 K, and relaxed it. r²SCAN at 500 eV (PAW, Γ point, dipole correction) then relaxed it for up to 12 steps, towards 0.12 eV/Å. Atoms tagged 0 stayed where the potentials put them, and those tagged 2 moved as one body. The undoped stacks' and crystalline oxides' values were calculated beforehand in the DFT code, with the same PAW files. A threshold shift is the vacuum step of a blank, which is the same stack with a layer of HfO₂, less this stack's.", "check_against_measurements": "This method missed its check: for six elements, differences between mean shifts were 0.32 V off, where 0.25 was allowed and predicting no change gives 0.44. That supports a large change's direction, and not its size. The other quantities are unchecked. Measured with Al alone, in other stacks: +40 mV for each 10¹⁴/cm² (Suarez-Segovia et al., IEEE Electron Device Letters), and +0.12 V for 0.56 nm of its oxide (Zheng et al., IEEE Transactions on Electron Devices, 2022). No measured shift was compared for Li.", "limits": "There is no silicon channel, gate metal or fixed charge, and the layer was put at the interface by hand. The potentials have no explicit long-range electrostatics. PET-MAD's energies favour large dipoles more than r²SCAN's do, so it probably exaggerates differences between layers. The slab's free faces can set its gap. The melt's height is fixed by an assumed volume for each oxide, which the added thickness mostly repeats.", "note": "This is one small glass. Its step scatters from glass to glass by 0.6 to 1.2 V, depending on the layer, so only the mean of many is a prediction. A state's shares are as the DFT code divides it among the atoms, and another division would give other shares.", "zero_of_the_shifts": "The blank only adds HfO₂ to HfO₂, which should shift nothing, yet its vacuum step lies 0.26 ± 0.05 V from that of the stack with no layer, for an unknown cause. So the zero of these shifts is unsure by about that much, and those from the blank were mostly more negative than the measured ones.", "threshold_shift_of_all_cells_V": {"mean": -0.305, "standard_error": 0.081, "cells": 128, "mean_from_the_stack_with_no_layer": -0.041}, "r2SCAN": {"vacuum_step_hafnia_less_silica_eV": -0.235, "slab_gap_eV": 4.343, "highest_filled_state_shares": {"Si": 0.0, "O": 0.95, "Hf": 0.04, "Li": 0.0, "Al": 0.01}, "lowest_empty_state_shares": {"Si": 0.17, "O": 0.68, "Hf": 0.07, "Li": 0.02, "Al": 0.05}, "threshold_shift_V": -1.161, "largest_force_left_eV_per_angstrom": 0.111, "dopants": {"Al": {"effective_coordination_number": 4.27, "oxygen_bond_angstrom": 1.801, "share_of_its_oxygens_on_Si": 0.3, "share_of_its_oxygens_on_Hf": 0.65}, "Li": {"effective_coordination_number": 3.25, "oxygen_bond_angstrom": 2.033, "share_of_its_oxygens_on_Si": 0.43, "share_of_its_oxygens_on_Hf": 0.29}}, "Si_O_Si_bridges": 44, "oxygens_on_one_Si": 8, "O_O_bonds": 0}, "structure_from_the_learned_potentials": {"cell_angstrom": [10.5, 10.5, 28.0], "elements": "Si O O Si O O O O O O O O O O Si O O O O Si O Si O Si O O O Si O O Si O Si Si O O O O O Si O O Si Si Si Si Si O O O O O O Si Si O O O Si Si Si Si O O O O O O Si Si O O O O Hf O O Hf Hf O O Hf O O O O O Hf Hf O O Hf Hf O O Hf O O O O O Hf O O O Hf Hf Hf O O Hf O O O Hf O O O O O O O O Hf O Hf Hf Hf Hf O O O O O O O O Hf Hf Hf Hf O O O Li Al O Al O Al Li O O O O O O O Al Al Al O", "tags": "100111110011010010000000101011011001100100010100000110010011110011111001221221222221111112221121211121212221121212221122112211212111221212221111111111111111111111", "positions_angstrom": [[5.459, 5.454, 9.96], [6.033, 1.217, 6.379], [3.886, 8.082, 8.695], [3.294, 5.012, 11.805], [1.179, 1.733, 11.831], [10.126, 6.832, 11.712], [10.342, 0.436, 9.777], [6.809, 4.733, 10.494], [4.447, 2.524, 8.106], [1.002, 2.716, 5.342], [2.798, 3.59, 12.327], [7.353, 2.078, 11.097], [8.086, 0.843, 8.065], [1.38, 7.733, 9.774], [3.244, 1.565, 8.635], [6.092, 9.52, 7.911], [2.006, 5.898, 11.471], [9.304, 9.105, 8.114], [6.905, 5.936, 6.108], [1.547, 9.244, 5.946], [5.449, 5.414, 8.358], [9.769, 4.477, 8.575], [0.288, 3.91, 7.475], [2.596, 6.413, 6.069], [7.043, 0.099, 12.882], [10.462, 9.365, 5.667], [7.977, 10.085, 10.354], [6.982, 0.121, 7.081], [4.202, 5.722, 12.889], [4.127, 4.705, 10.442], [2.14, 1.703, 5.957], [8.27, 4.122, 12.469], [4.929, 8.236, 11.539], [4.805, 9.402, 8.882], [7.857, 9.764, 6.013], [8.972, 3.547, 9.685], [3.438, 8.514, 12.11], [8.753, 5.523, 7.885], [1.642, 5.239, 5.471], [2.744, 2.115, 11.733], [5.622, 3.816, 6.206], [9.032, 7.354, 6.05], [8.516, 5.862, 6.321], [7.884, 0.637, 11.611], [4.952, 2.414, 6.555], [0.269, 0.503, 11.371], [9.152, 8.893, 6.478], [4.192, 6.049, 6.05], [2.104, 0.169, 5.405], [2.278, 7.878, 5.364], [9.487, 4.816, 5.46], [3.029, 1.941, 10.161], [1.088, 9.687, 11.834], [5.515, 5.344, 6.722], [2.284, 7.912, 8.446], [5.226, 9.436, 10.472], [2.138, 6.531, 7.624], [2.01, 1.713, 7.593], [8.965, 10.377, 9.075], [2.162, 9.13, 12.932], [0.767, 6.455, 10.611], [7.906, 3.608, 10.963], [3.814, 0.082, 8.473], [1.738, 9.137, 7.55], [0.208, 5.372, 9.573], [9.399, 0.693, 12.199], [5.421, 6.928, 10.685], [3.793, 1.233, 12.609], [3.641, 0.924, 14.23], [0.465, 4.179, 5.884], [3.65, 2.209, 5.608], [5.794, 8.069, 12.976], [7.229, 10.054, 22.591], [1.981, 3.043, 22.609], [7.212, 1.092, 15.153], [1.981, 10.048, 22.597], [4.425, 6.54, 22.658], [1.813, 8.192, 18.401], [5.854, 3.043, 21.117], [9.669, 3.047, 22.655], [7.229, 3.05, 22.585], [0.608, 10.048, 21.125], [9.67, 6.55, 22.649], [8.493, 4.667, 15.742], [8.48, 7.802, 13.51], [8.473, 9.847, 18.586], [5.963, 4.73, 16.998], [4.689, 3.02, 16.376], [7.313, 4.689, 18.523], [1.981, 6.55, 22.607], [4.425, 3.038, 22.653], [0.611, 3.049, 21.134], [1.926, 4.976, 18.383], [8.153, 7.403, 16.45], [9.994, 4.798, 20.839], [4.865, 10.188, 17.176], [2.017, 8.296, 20.645], [3.055, 9.681, 17.788], [5.918, 10.326, 18.922], [3.304, 6.686, 18.715], [7.266, 8.297, 20.64], [10.127, 6.556, 16.978], [9.992, 8.299, 20.833], [0.66, 6.525, 19.034], [2.02, 4.8, 20.652], [8.524, 8.298, 22.222], [3.273, 1.29, 22.23], [7.395, 1.276, 18.54], [5.642, 8.297, 17.297], [7.267, 4.806, 20.636], [2.011, 1.265, 18.478], [4.424, 10.04, 22.655], [8.642, 6.291, 18.521], [9.67, 10.048, 22.648], [8.52, 1.298, 22.219], [7.264, 1.299, 20.633], [0.035, 8.605, 17.213], [6.122, 6.458, 18.961], [9.993, 1.301, 20.835], [4.737, 1.291, 20.834], [7.258, 9.64, 15.259], [4.87, 0.239, 15.073], [4.743, 4.794, 20.842], [3.273, 8.29, 22.231], [6.201, 2.991, 19.063], [4.711, 6.348, 17.33], [8.521, 4.798, 22.222], [7.465, 8.035, 18.309], [5.855, 10.044, 21.123], [1.349, 3.074, 19.004], [3.783, 1.633, 17.63], [0.782, 10.119, 19.021], [2.017, 1.303, 20.645], [4.741, 8.292, 20.84], [8.638, 0.977, 16.776], [7.23, 6.549, 22.601], [8.612, 3.095, 18.195], [0.611, 6.549, 21.13], [5.86, 6.544, 21.128], [3.276, 4.791, 22.235], [9.67, 2.921, 16.509], [0.522, 1.292, 17.092], [4.391, 6.792, 15.395], [0.347, 4.548, 17.075], [2.419, 6.97, 15.118], [7.639, 3.909, 14.258], [6.174, 2.942, 14.756], [10.255, 7.38, 13.396], [3.48, 4.478, 17.182], [7.199, 9.002, 13.674], [8.156, 6.156, 12.089], [2.519, 10.214, 14.097], [8.717, 2.42, 14.704], [1.389, 7.945, 13.698], [3.349, 2.31, 15.017], [6.161, 1.455, 16.892], [10.051, 6.445, 14.868], [6.873, 5.721, 14.092], [5.285, 6.487, 13.951], [8.238, 6.428, 15.005], [9.961, 10.266, 17.619], [1.71, 6.787, 16.826]]}, "structure_after_r2SCAN": {"cell_angstrom": [10.5, 10.5, 28.0], "elements": "Si O O Si O O O O O O O O O O Si O O O O Si O Si O Si O O O Si O O Si O Si Si O O O O O Si O O Si Si Si Si Si O O O O O O Si Si O O O Si Si Si Si O O O O O O Si Si O O O O Hf O O Hf Hf O O Hf O O O O O Hf Hf O O Hf Hf O O Hf O O O O O Hf O O O Hf Hf Hf O O Hf O O O Hf O O O O O O O O Hf O Hf Hf Hf Hf O O O O O O O O Hf Hf Hf Hf O O O Li Al O Al O Al Li O O O O O O O Al Al Al O", "tags": "100111110011010010000000101011011001100100010100000110010011110011111001221221222221111112221121211121212221121212221122112211212111221212221111111111111111111111", "positions_angstrom": [[5.374, 5.363, 9.944], [6.033, 1.217, 6.379], [3.886, 8.082, 8.695], [3.188, 4.995, 11.707], [1.085, 1.772, 11.825], [10.001, 6.883, 11.542], [10.299, 0.523, 9.728], [6.619, 4.494, 10.502], [4.447, 2.524, 8.106], [1.002, 2.716, 5.342], [2.735, 3.587, 12.283], [7.414, 1.947, 11.07], [8.086, 0.843, 8.065], [1.37, 7.712, 9.752], [3.244, 1.565, 8.635], [6.092, 9.52, 7.911], [1.884, 5.9, 11.526], [9.304, 9.105, 8.114], [6.905, 5.936, 6.108], [1.547, 9.244, 5.946], [5.449, 5.414, 8.358], [9.769, 4.477, 8.575], [0.288, 3.91, 7.475], [2.596, 6.413, 6.069], [7.102, -0.047, 12.845], [10.462, 9.365, 5.667], [7.995, 9.978, 10.305], [6.982, 0.121, 7.081], [4.217, 5.666, 12.692], [3.93, 4.743, 10.284], [2.14, 1.703, 5.957], [8.336, 4.058, 12.345], [4.916, 8.145, 11.469], [4.805, 9.402, 8.882], [7.857, 9.764, 6.013], [8.911, 3.537, 9.616], [3.428, 8.435, 12.028], [8.753, 5.523, 7.885], [1.642, 5.239, 5.471], [2.654, 2.126, 11.675], [5.622, 3.816, 6.206], [9.032, 7.354, 6.05], [8.516, 5.862, 6.321], [7.928, 0.502, 11.568], [4.952, 2.414, 6.555], [0.278, 0.499, 11.302], [9.152, 8.893, 6.478], [4.192, 6.049, 6.05], [2.104, 0.169, 5.405], [2.278, 7.878, 5.364], [9.487, 4.816, 5.46], [2.895, 1.996, 10.1], [1.203, 9.719, 11.588], [5.515, 5.344, 6.722], [2.284, 7.912, 8.446], [5.254, 9.385, 10.459], [2.138, 6.531, 7.624], [2.01, 1.713, 7.593], [8.965, 10.375, 9.05], [2.135, 9.107, 12.776], [0.717, 6.456, 10.568], [7.868, 3.509, 10.901], [3.814, 0.082, 8.473], [1.738, 9.137, 7.55], [0.235, 5.321, 9.558], [9.43, 0.505, 12.185], [5.434, 6.853, 10.611], [3.741, 1.193, 12.413], [3.61, 0.857, 14.025], [0.465, 4.179, 5.884], [3.65, 2.209, 5.608], [5.782, 7.944, 12.88], [7.39, 9.724, 22.164], [2.142, 2.713, 22.181], [7.376, 0.967, 14.856], [2.142, 9.718, 22.169], [4.585, 6.21, 22.23], [1.998, 7.897, 17.974], [6.014, 2.714, 20.69], [9.829, 2.717, 22.227], [7.389, 2.721, 22.157], [0.769, 9.719, 20.697], [9.831, 6.221, 22.221], [8.48, 4.62, 15.688], [8.456, 7.779, 13.439], [8.72, 9.586, 18.238], [6.047, 4.455, 16.608], [4.85, 2.741, 16.178], [7.508, 4.409, 18.037], [2.142, 6.221, 22.18], [4.585, 2.708, 22.225], [0.771, 2.72, 20.706], [2.037, 4.672, 18.017], [8.318, 7.342, 16.187], [10.154, 4.468, 20.412], [5.115, 9.834, 16.685], [2.178, 7.966, 20.218], [3.265, 9.299, 17.27], [6.181, 9.922, 18.477], [3.405, 6.372, 18.403], [7.426, 7.968, 20.212], [10.231, 6.267, 16.658], [10.152, 7.97, 20.406], [0.776, 6.234, 18.625], [2.181, 4.471, 20.224], [8.684, 7.969, 21.794], [3.434, 0.961, 21.803], [7.604, 0.957, 18.154], [5.748, 7.923, 17.004], [7.428, 4.476, 20.208], [2.2, 0.926, 18.084], [4.585, 9.711, 22.228], [8.767, 6.042, 18.181], [9.831, 9.719, 22.22], [8.681, 0.968, 21.791], [7.425, 0.969, 20.206], [0.254, 8.308, 16.753], [6.271, 6.105, 18.578], [10.153, 0.972, 20.407], [4.898, 0.962, 20.406], [6.965, 9.485, 15.246], [4.85, 0.109, 14.714], [4.903, 4.465, 20.415], [3.434, 7.96, 21.803], [6.362, 2.703, 18.615], [4.81, 6.044, 17.056], [8.681, 4.468, 21.795], [7.551, 7.827, 18.008], [6.015, 9.714, 20.695], [1.443, 2.72, 18.557], [3.994, 1.264, 17.328], [0.985, 9.789, 18.59], [2.178, 0.973, 20.218], [4.901, 7.962, 20.412], [8.836, 0.628, 16.337], [7.391, 6.22, 22.174], [8.806, 2.742, 17.836], [0.772, 6.219, 20.703], [6.02, 6.215, 20.7], [3.437, 4.462, 21.808], [9.963, 2.575, 16.239], [0.721, 0.944, 16.664], [4.41, 6.608, 15.168], [0.477, 4.259, 16.681], [2.489, 6.756, 14.79], [7.758, 3.812, 14.146], [6.341, 2.733, 14.488], [10.202, 7.339, 13.236], [3.617, 4.156, 16.935], [7.103, 8.856, 13.658], [8.149, 6.069, 12.008], [2.426, 10.213, 13.924], [8.886, 2.377, 14.499], [1.3, 7.955, 13.512], [3.403, 2.236, 14.825], [6.34, 1.2, 16.556], [10.051, 6.178, 14.512], [6.933, 5.599, 13.88], [5.332, 6.323, 13.772], [8.275, 6.311, 14.815], [10.152, 9.928, 17.195], [1.839, 6.416, 16.464]]}, "run_times": ["melt and quench of 2 cells with the learned potential PET-MAD, 64 runs (162 atoms): 2,732 to 5,122 s each on 4 vCPUs (AMD EPYC, Intel Xeon).", "r²SCAN relaxation, 128 runs (162 atoms): 128 to 1,038 s each on 16 vCPUs (AMD EPYC, Intel Xeon).", "HSE06 single point, 4 runs (162 atoms): 562 to 957 s each on 16 vCPUs (AMD EPYC, Intel Xeon)."]}